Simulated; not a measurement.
{"step": "SiCl4* → SiCl3* + Cl*", "covered_by": "Me-amd*, 4 in the cell, or 2.7 a nm²", "abbreviations": {"Me-amd": "N,N'-dimethylacetamidinate, C4H9N2"}, "face": "CoSi₂(111)", "about": "Part of a network of reactions for the thermal atomic layer deposition of CoSi2 on itself. The slab was cut from the crystal at rev-vdW-DF2's lattice (a = 5.349 Å), and is 10.7 Å thick, with its lowest 50% of atoms held and Si outermost. In rev-vdW-DF2 it had the lowest surface energy of 18 endings of 9 low-index faces that aren't polar, each in its smallest cell, at chemical potentials midway between those of the film's equilibria with its two neighbouring solids. In rev-vdW-DF2's tests of this slab with Cl, CO and an adatom, a finer k-mesh than the energies' moved an energy of adsorption by up to 0.02 eV (1.6%), a wider cell (where the site was the same) by 0.01 eV (1.2%), and more held layers by 0.09 eV (7.5%), where the percentages are of those energies' mean size.", "method": "Plane-wave PAW DFT in our DFT code. rev-vdW-DF2 made the structures and vibrations, from starts that learned potentials proposed, and r²SCAN+rVV10, optB88-vdW and RPBE are single points on those structures. optB88-vdW is close kin to rev-vdW-DF2, so their agreement shows little. RPBE has no dispersion, so it binds large fragments too weakly, to the slab and to each other. A star marks what is adsorbed. Energies are electronic, with no zero-point energy unless they say so. PET-MAD ran with D3 dispersion. The slab is Co48Si96, with its lowest 72 atoms held, in a cell of 1.49 nm² by 30 Å, with a dipole correction. Its k-mesh is 2×2 shifted for structures and 3×3 shifted for energies, which are extrapolated from a Gaussian smearing of 0.2 eV. Each energy had a search for lower electronic states. rev-vdW-DF2's also tested for a magnet, and the other methods have spin only where it found one. In a bond or a structure the slab's atoms are marked (s) and the layer's (l), and z is from the slab's highest atom under the layer alone. Atoms count as bonded within 1.22 times the sum of their covalent radii plus 0.1 Å, and hollows of different stacking aren't told apart. Wavenumbers are with the slab held still, so by the reduced mass the stretch of a bond to one of its atoms is too low, by up to about half where that atom is much the lighter. The layer is held still too, so the stretch of a heavy atom's bond to one of its light atoms can be several times too low. The layer's copies are spectators, and whatever the equation names is added to them. Every structure has that same count, which stay whole on the slab but are arranged anew, and its energy is taken against the layer alone, as its own search arranged it, which needn't be the lowest way. What is added can squeeze the spectators into the rest of a small cell, which can cost more than on a wide face at this coverage. Only a metal atom that is added, bare or in a complex, may bond to spectators, and not if one of its ligands is their like. Any other bond to one counts as another species, and so as another step. Whether such a layer would form, or last at a process's temperature, isn't tested here. Each reactant and product is at its lowest found, in a cell of its own with the whole layer. But SiCl4* was sought by landing the free molecule, so a lower form may lie behind a barrier. A path may pass through such a form, and the values still count from the given one.", "the_layer_alone_in_rev-vdW-DF2": {"copies_by_their_bonds": {"N to 1 Co; N to 1 Si": 3, "N to 1 Co and 1 Si; N to 1 Si": 1}}, "search": "The learned potential PET-MAD began 18 scans and 40 guesses with the bonds half made, tried tops in 64 further arrangements of the spectators, and refined the lowest. DFT tried 3 of its lowest paths, and a lower one may exist. Moves between sites, of the spectators too, are taken to be faster than the step.", "known_errors": ["Against 15 barriers of small molecules on Ru, Rh, Ir and NiAl, derived from measurements (three are those of functionals that match molecular beams, one of them RPBE), the mean absolute error was 0.41 eV (46% of the mean size) in rev-vdW-DF2, 0.50 (55%) in r²SCAN+rVV10, 0.35 (39%) in optB88-vdW and 0.16 (18%) in RPBE. On average rev-vdW-DF2 put the 7 from the gas 0.56 eV (77%) too low, the 5 splittings on the surface 0.29 eV (31%) too low and the 3 recombinations 0.28 eV (22%) too high. In rev-vdW-DF2, 29 differences between them of over 0.2 eV (0.87 on average) were 58% off, and 86% had the right sign. So rev-vdW-DF2 missed our pass mark (0.2 eV and 25%, with differences under 50% off and 85% right in sign). RPBE met it. Trends between faces are barely tested. No measured case had a halogen, a precursor or a large ligand, or was on Mo or a silicide.", "That check is of clean faces. Among spectators only two values were checked, water's binding among O on Ru and CO's barrier to burning among O on Rh (with 0.44 of a layer, against the measured 0.5), and the mean absolute error was 0.18 eV (20% of the mean size) in rev-vdW-DF2, 0.33 (37%) in r²SCAN+rVV10, 0.18 (21%) in optB88-vdW and 0.27 (30%) in RPBE. These are too few for a pass.", "A lower arrangement may exist. A fragment that is no step's reactant has seldom had such a start.", "Of 161 random states and tops on covered faces, a search twice as long from another seed found one lower by over 0.1 eV for 29 (18%), by 1.12 eV at most, and only a higher one for 25. It found one for 1 of the 2 that had none.", "In 14 random cases with no spin in the narrower cells, VASP's r²SCAN+rVV10 gave the saddles' heights over their two ends within 0.008 eV of this program's on average (1.0% of their mean size), and 0.04 eV at worst."], "outcome": "The top is a saddle that was converged on DFT's forces, with a negative curvature along its mode. DFT relaxations from its two sides gave the structures before and after it. Those could stop at 0.05 eV/Å, so either may be a shelf and no true minimum.", "top_above_the_reactants_eV": {"covered": {"rev-vdW-DF2": 0.67, "r²SCAN+rVV10": 0.81, "optB88-vdW": 0.76, "RPBE": 1.22, "range": "0.55 eV, 64% of their mean size (0.14 eV without RPBE)"}, "clean": {"rev-vdW-DF2": 1.06, "r²SCAN+rVV10": 1.06, "optB88-vdW": 1.14, "RPBE": 1.4}}, "top_above_the_free_molecule_eV": {"covered": {"rev-vdW-DF2": -0.1, "r²SCAN+rVV10": 0.21, "optB88-vdW": -0.33, "RPBE": 1.06, "range": "1.39 eV, 327% of their mean size (0.54 eV without RPBE)", "signs": "differ"}, "clean": {"rev-vdW-DF2": 0.66, "r²SCAN+rVV10": 0.64, "optB88-vdW": 0.63, "RPBE": 1.62}}, "rates": {"about": "By transition-state theory, at kT/h over the highest in free energy of the top and the two sides, with no tunnelling, diffusion or count of equivalent paths. Where two fragments meet, a constant is per site, and is to be multiplied by both coverages. The adsorbate's atoms vibrate harmonically on a rigid slab, with imaginary modes and those under 50 cm⁻¹ raised to that, which understates the entropy of what is loosely bound. They leave out the layer's own vibrations and the entropy of its arrangements. The products apart have no energy here, so no rise to them is counted.", "°C": [200, 300, 400], "forward": {"rev-vdW-DF2_zero_point_change_to_the_top_eV": -0.06, "rev-vdW-DF2_prefactor_over_the_top_at_300_°C_per_s": "2.3e+13", "log10_rate_constant_per_s": {"rev-vdW-DF2": [6.7, 7.9, 8.8], "r²SCAN+rVV10": [5.3, 6.8, 7.8], "optB88-vdW": [5.8, 7.2, 8.2], "RPBE": [0.9, 3.1, 4.7], "range": [5.8, 4.8, 4.1], "range_without_RPBE": [1.4, 1.1, 1.0]}}, "from_the_gas": {"about": "Of an ideal gas that is trapped at every collision, and then either leaves or takes this step, on 15 sites a nm². It assumes a free way to where the path begins, which may be a ready hole in the layer, so the real chance may be orders of magnitude lower.", "collisions_per_site_and_s_at_10_Pa": [6200.0, 5600.0, 5200.0], "log10_chance_per_collision_if_the_way_in_is_free": {"rev-vdW-DF2": [-1.3, -1.3, -1.3], "r²SCAN+rVV10": [-4.5, -4.0, -3.6], "optB88-vdW": [0.0, -0.1, -0.1], "RPBE": [-13.6, -11.5, -9.9], "range": [13.6, 11.4, 9.8], "range_without_RPBE": [4.5, 3.9, 3.5]}}}, "in_rev-vdW-DF2": {"apart": {"SiCl4*": "it lies clear of the slab", "Cl*": "Cl to 1 Si"}, "along_the_path": {"before": {"eV_against_the_top_on_the_structures_mesh": -0.44, "parting_Si2–Cl3_Å": 2.04, "bonded": "it lies clear of the slab"}, "top": {"eV_against_the_top_on_the_structures_mesh": 0.0, "parting_Si2–Cl3_Å": 2.44, "bonded": "Cl to 1 Si"}, "after": {"eV_against_the_top_on_the_structures_mesh": -0.41, "parting_Si2–Cl3_Å": 3.54, "bonded": "Cl to 1 Si"}}, "at_the_top": {"bonds_to_the_slab_Å": {"Cl3–Si(s)": [2.56]}, "own_bonds_Å": {"Cl1–Si2": 2.15, "Si2–Cl3": 2.44, "Si2–Cl4": 2.13, "Si2–Cl5": 2.15}, "bader_charge_e": -0.79, "bader_charges_e": {"Cl1": -0.72, "Si2": 1.96, "Cl3": -0.55, "Cl4": -0.74, "Cl5": -0.73}, "work_function_eV": {"the_layer_alone": 2.35, "with_it": 3.79}, "wavenumbers_cm-1": "151i 22 29 36 42 51 62 118 122 135 146 200 390 435 450", "to_the_nearest_spectators_Å": ["Cl3–H(l) 2.70", "Cl5–H(l) 2.82", "Cl1–H(l) 2.91"], "structure_Å": "Cl1 0.00 0.00 5.65; Si2 0.16 1.90 4.65; Cl3 0.75 2.20 2.31; Cl4 1.57 3.02 5.80; Cl5 -1.71 2.87 5.13; Si(s) 1.31 2.94 -0.07; H(l) 1.60 4.66 3.04; H(l) -3.65 2.41 3.14; H(l) 2.48 -0.17 4.15"}}, "notes": ["Some of the clean face's values are from a cell of another width."], "doubts": ["Some of these results are doubtful; see the notes after them."], "notes_on_the_results": {"doubts": ["Past the top one product has yet to bond to the surface. DFT didn't follow the rest of the way, so the barrier may be too low."]}, "run_times": ["a search for a fragment's layers with the learned potential PET-MAD (249 atoms): 7,604 s on 16 vCPUs (AMD EPYC).", "anneals by molecular dynamics, and relaxations with a learned potential, and not DFT (204 atoms): 134 s on one shared H100.", "relaxations with a learned potential, and not DFT (204 atoms): 2 s on one shared H100.", "rev-vdW-DF2 relaxation of a slab in our DFT code, 4 runs (204 atoms): 276 to 642 s each on 16 vCPUs (AMD EPYC).", "rev-vdW-DF2 single point on a slab in our DFT code, with a search for lower electronic states, 2 runs (204 to 209 atoms): 492 to 1,008 s each on 32 vCPUs (Intel Xeon).", "a search for a fragment's poses with the learned potential PET-MAD (149 atoms): 877 s on 16 vCPUs (Intel Xeon).", "a search for a step's saddles with the learned potential PET-MAD, 2 runs (149 to 209 atoms): 1,832 to 3,125 s each on 16 vCPUs (AMD EPYC).", "a search for a fragment's poses among spectators with the learned potential PET-MAD (209 atoms): 1,358 s on 16 vCPUs (Intel Xeon).", "rev-vdW-DF2 search for a saddle and its ends in our DFT code, with the learned potential PET-MAD choosing the steps (209 atoms): 2,981 s on 16 vCPUs (Intel Xeon).", "r²SCAN+rVV10 single point on a slab in our DFT code, with a search for lower electronic states, 2 runs (204 to 209 atoms): 212 to 687 s each on 32 vCPUs (AMD EPYC, Intel Xeon).", "optB88-vdW single point on a slab in our DFT code, with a search for lower electronic states, 2 runs (204 to 209 atoms): 68 to 76 s each on 32 vCPUs (AMD EPYC).", "RPBE single point on a slab in our DFT code, with a search for lower electronic states, 2 runs (204 to 209 atoms): 138 to 142 s each on 32 vCPUs (Intel Xeon).", "rev-vdW-DF2 single point on a slab in our DFT code, with a search for lower electronic states (204 atoms): 116 s on 16 vCPUs (Intel Xeon).", "rev-vdW-DF2 force constants of an adsorbate by finite differences in our DFT code (209 atoms): 2,823 s on 16 vCPUs (Intel Xeon)."]}